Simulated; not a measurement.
{"formula": "SnTaS4", "space_group": "C2/m", "property": "one free layer's structure and bands, and the energy to peel it off the crystal", "method": {"name": "r²SCAN+rVV10", "program": "our DFT code", "known_error": "In our tests its exfoliation energies lay within the wide scatter of measurements for three crystals and 35% under the one measurement for a fourth, and of gapless layers only graphene has been compared, whose work function it put 0.3 eV too low."}, "notes": ["The layer's values leave out spin–orbit coupling.", "The shortest contact between the crystal's layers is S–S.", "The layer was relaxed with about 14 Å of vacuum between its images, keeping its symmetry, and wasn't tested for distortions or unstable vibrations. Its cell is converged to about 0.3% by its stress, with any steps made between relaxations in fixed cells.", "The space group and the ground state are the bulk crystal's, as are the sizes of the errors in the later notes, though their warnings about the method hold for the layer too."], "structure": {"free_layer": {"layer_group_in_its_standard_setting": "p2/m11", "cell": {"a": 3.539, "b": 6.453, "gamma": 90.0}, "columns": ["element", "x", "y", "height_Å"], "atoms": [["Sn", 0.0, 0.0, 0.0], ["Ta", 0.5, 0.5, 0.0], ["S", 0.5, 0.809, -1.425], ["S", 0.0, 0.3427, -1.418], ["S", 0.0, 0.6573, 1.418], ["S", 0.5, 0.191, 1.425]], "relaxed_in": "r²SCAN+rVV10"}, "bulk_crystal": {"cell": {"a": 13.162, "b": 3.541, "c": 6.467, "beta": 118.77}, "sites": [["Sn", "2a", 0, 0, 0], ["Ta", "2d", 0, 0.5, 0.5], ["S", "4i", 0.1228, 0, 0.7772], ["S", "4i", 0.3769, 0, 0.688]], "relaxed_in": "r²SCAN+rVV10", "starting_structure": "a calculated one from the Open Quantum Materials Database"}}, "values": {"exfoliation_energy_meV_per_Å2": 18.5, "exfoliation_energy_meV_per_atom": 71, "layer_band_gap_eV": 0.0, "layer_states_at_fermi_level_per_eV_per_atom": 0.47, "layer_work_function_eV": 5.56, "layer_magnetic_order": "none", "layer_thickness_between_outermost_nuclei_Å": 2.85, "layer_strain_when_freed_percent": {"least": -0.2, "greatest": -0.1}, "layer_spacing_in_the_crystal_Å": 5.77, "shortest_contact_between_layers_Å": 3.52}, "ground_state": {"method": "r²SCAN+rVV10", "program": "our DFT code", "energy_above_hull_meV_per_atom": 57, "magnetic_order": "none"}, "repeats": [{"of": "the peeling of one layer", "report": ["VASP repeated the free layer in r²SCAN+rVV10, with its atoms where our DFT code left them, and our DFT code's figures are in brackets: it has no gap either, its highest filled level lies 5.57 eV below the vacuum's (5.56) and the exfoliation energy is 18.9 meV/Å² (18.5)."]}], "run_times": {"this_property": ["Our DFT code, r²SCAN+rVV10 single point, 11 runs (6 atoms): from 12 s (144 k-points, spin-polarised, cell with vacuum) to 24 s (1,728 k-points) on 16 vCPUs (AMD EPYC), summing to 3.4 min.", "Our DFT code, r²SCAN+rVV10 single point, 2 runs (6 atoms, 144 k-points, cell with vacuum): 15 to 19 s each on 4 vCPUs (AMD EPYC).", "Our DFT code, r²SCAN+rVV10 relaxation in a fixed cell, 4 runs (6 atoms, 144 k-points, cell with vacuum, 4 steps): 9 to 12 s each on 16 vCPUs (AMD EPYC), summing to 44 s.", "Our DFT code, r²SCAN+rVV10 single point with band energies (6 atoms, 144 k-points, bands at 172 k-points, cell with vacuum): 12 s on 16 vCPUs (AMD EPYC).", "Together these used 72 vCPU-minutes."]}}